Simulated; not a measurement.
{"formula": "SnS2", "space_group": "Fd-3m", "property": "point defect", "of": {"defect": "interstitial Sn"}, "method": {"name": "r²SCAN supercell at one k-point, searched from several starting structures in PBEsol, corrected for its size, and set against HSE06's band edges", "program": "VASP 6.6.1, with our DFT code for the band edges and the permittivity, and pydefect 0.10.1 for the correction", "known_error": "This sort of defect wasn't checked systematically, but donors' levels deeper than 0.1 eV were 0.4 eV from measured ones on average, and anion vacancies' 0.6 eV; formation energies were 0.5 eV off for Schottky and Frenkel pairs, nearly all in halides, and a like calculation of neutral oxygen vacancies was 0.8 eV off."}, "notes": ["The remaining notes are on the crystal's structure and ground state.", "The gap in r²SCAN is typically 20 to 30% too narrow, by our tests."], "caution": "Some of these results are doubtful; see the notes after them.", "values": {"host_band_gap_eV": 2.08, "stable_charges": [4, 2, 1], "further_charges_may_be_stable": true, "transition_levels": [{"charges": "+4/+2", "above_valence_band_eV": 0.75, "below_conduction_band_eV": 1.33}, {"charges": "+2/+1", "above_valence_band_eV": null, "below_conduction_band_eV": null}], "formation_energy_with_fermi_level_at_valence_band_top_eV": {"+4": -3.63, "+3": -2.7, "+2": -2.14, "+1": null}, "formation_energy_with_fermi_level_in_mid_gap_eV": -0.06, "growth_for_these_energies": {"favours_the_defect": "most", "chemical_potentials_from_elements_at_0_K_eV": {"Sn": -0.52}, "in_equilibrium_with": ["solid Sn₂S₃ from the Materials Project"]}, "opposite_growth": {"chemical_potentials_from_elements_at_0_K_eV": {"Sn": -1.46}, "in_equilibrium_with": ["elemental S"], "adds_to_formation_energy_eV": 0.95}}, "structure": {"origin_choice": 2, "cell": {"a": 10.44}, "sites": [["Sn", "16c", 0, 0, 0], ["S", "32e", 0.2469, 0.2469, 0.2469]], "relaxed_in": "r²SCAN", "starting_structure": "a calculated one from the Materials Project"}, "ground_state": {"method": "r²SCAN", "program": "our DFT code", "energy_above_hull_meV_per_atom": 0, "magnetic_order": "none"}, "notes_on_the_results": {"notes": ["Charges from +4 to 0 were calculated, in a supercell of 48 atoms whose images lie 10.4 Å apart. There, at one mean-value k-point, away from Γ, VASP relaxed 23 defect structures with PBEsol, and then, with r²SCAN, the best at each charge that the defect held. A relaxation stops, often at its first step in the second functional, once it is predicted to gain under 4 meV more in the first or 8 meV in the second, and that gain is counted. One that runs out of steps may have up to 50 meV left. The size correction (after Kumagai and Oba) uses a static permittivity of 12.6.", "Aligned by the mean electrostatic potential, HSE06's valence-band top lies 0.36 eV below r²SCAN's, and its conduction-band bottom 0.18 eV above r²SCAN's, whose gap is 1.54 eV with the supercell's settings. These values leave out spin–orbit coupling, which hardly changes the ground state's gap. Unless it is said below, a deep level stays put while those edges move, so its depth changes by that edge's shift.", "The level (+4/+2) takes more than one electron at once (negative U), and there the charge +3 lies 0.18 eV higher. The level (+2/+1) isn't settled: at a charge of +1, its electron might trap itself in so polar a crystal, and no distortion that would trap it was calculated. It isn't known whether the defect can turn negative.", "At a charge of +2, it has 6 S at 2.65 Å. At a charge of +4, it has 4 S at 2.38 Å.", "At a charge of 0 it or the atoms near it can rearrange, but the best such structure that was found misses being stable by 0.33 eV where it comes nearest: it has 6 S at 2.65 Å.", "From its element at 0 K, whatever else that would form, it costs 0.52 eV less.", "At a charge of +4 the defect can capture an electron from the conduction-band bottom, which frees 1.14 eV. Its luminescence isn't settled, since with the atoms held the charge of +3 didn't stay on the defect, so these numbers are only for information. The atoms then rearrange, by 24.6 amu^½ Å in mass-weighted distance, and give 0.66 eV to phonons, so the emission peaks at 0.48 eV. Of that relaxation, 0.16 eV is the correction for the cell's size, mostly for the ions' polarisation beyond it. The motion and its forces are only those within the cell. An atom moves by 1.5 Å or more, so that distance is too long if a like site lies nearer. By the forces that set off that motion, the phonons' mean energy is 7 meV, and so the Huang–Rhys factor is 90. That makes the band 0.17 eV wide at half its height in the cold, and 0.44 eV at 300 K. The two states' parabolas cross 0.09 eV up, which is the classical barrier to capture without light. Any error in HSE06's gap passes into these energies. This capture is at the level (+4/+3), 0.93 eV above the valence-band top and 1.14 eV below the conduction-band bottom. That isn't among the levels above, since the state at a charge of +3 misses being stable by 0.18 eV where it comes nearest. In that state, with one unpaired electron, it has 6 S at 2.60 Å.", "These further numbers aren't settled. With a calculated band mass of 0.5 free-electron masses, a hydrogen-like model would bind the electron at a charge of +1 by roughly 0.17 eV.", "Whether a charge more negative than +1 is stable isn't known, since that turns on an energy that this method can't give.", "These numbers aren't settled, and are only for information. With the Fermi level at the valence-band top, the formation energy came out at −0.23 eV or less at a charge of +1 and 1.80 eV or less at 0. A bound isn't a run's energy, but that of the next charge with a weakly bound carrier added.", "With the Fermi level less than 1.07 eV above the valence-band top its energy is below zero, so it would form until it had pushed the Fermi level back.", "The size correction reaches 2.9 eV, so the energy at a charge of +4 and +3 is less sure. Each charge's spin was chosen at a k-point that splits degenerate levels, and in PBEsol unless another came close there, so a higher one may be the true one. Only the nearest neighbours are listed, so longer bonds may be left out.", "Another form of this crystal is 4 meV per atom lower, so this one may be unstable to a distortion that this supercell can't hold."]}, "run_times": {"this_property": ["Our DFT code, HSE06 single point (12 atoms, 3×3×3 k-mesh): 15 s on 16 vCPUs (AMD EPYC).", "Our DFT code, HSE06 single point with band energies (12 atoms, 3×3×3 k-mesh, bands at 1 k-point): 16 s on 16 vCPUs (AMD EPYC).", "Our DFT code, r²SCAN single point with band energies (12 atoms, 4×4×4 k-mesh, bands at 4 k-points): 7 s on 4 vCPUs (Intel Xeon 6975P-C).", "Our DFT code, r²SCAN DFPT Γ-point phonons, permittivity and Born charges with their ground state (12 atoms, 4×4×4 k-mesh, further k-points of its own for the field's response): 62 s on 4 vCPUs (Intel Xeon 6975P-C).", "pydefect, finite-size charge corrections, 25 runs: 2 to 3 s each on 4 vCPUs, summing to 54 s.", "Its runs, timed or not, include those on the perfect crystal, and any on an element, but not those behind its hull of competing phases."]}}